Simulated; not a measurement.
{"formula": "LiNbFeSi", "space_group": "F-43m", "property": "Mössbauer parameters", "of": {"nucleus": "57Fe"}, "method": {"name": "r²SCAN", "program": "dft", "known_error": "In our tests its isomer shifts missed 37 measured ones by 0.07 mm/s on average, and its splittings were typically a quarter off, but far more in FeSi, FeP and FeSe and where d orbitals are nearly degenerate."}, "notes": ["The parameters are for atoms at rest. Velocities are for the γ ray of 14.41 keV.", "The isomer shift is against α-iron, at room temperature, from the density at the nucleus by a straight line that is fitted to the measured shifts of 37 sites.", "The remaining notes are on the crystal's structure and ground state.", "r²SCAN puts the magnetic metals Cr, Fe and Co too low in energy beside many of their compounds, so one that has been made can seem unstable, most of all where that element is among its competing phases.", "In an intermetallic compound, boride, carbide or silicide of a transition metal, the gap in r²SCAN can be too wide as well as too narrow."], "values": {"sites": {"Fe": {"isomer_shift_mm_per_s": -0.08, "quadrupole_splitting_mm_per_s": 0}}}, "structure": {"cell": {"a": 5.789}, "sites": [["Li", "4a", 0, 0, 0], ["Nb", "4c", 0.25, 0.25, 0.25], ["Fe", "4b", 0.5, 0.5, 0.5], ["Si", "4d", 0.75, 0.75, 0.75]], "relaxed_in": "r²SCAN", "starting_structure": "a calculated one from the Open Quantum Materials Database"}, "ground_state": {"method": "r²SCAN", "program": "dft", "energy_above_hull_meV_per_atom": 97, "magnetic_order": "none"}, "notes_on_the_results": {"notes": ["By Löwdin's projections, Fe's d orbitals hold 7.07 electrons. These counts move charge from anions to cations, so they compare only between sites with like neighbours, and to about 0.03 electron."]}, "run_times": {"this_property": ["r²SCAN single point with electric field gradients (4 atoms, 9×9×9 k-mesh): 8 s on 4 vCPUs (Intel Xeon).", "r²SCAN single point (4 atoms, 9×9×9 k-mesh): 4 s on 4 vCPUs (Intel Xeon).", "Together these used 48 vCPU-seconds."]}}